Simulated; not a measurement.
{"formula": "NiPt5", "space_group": "Cmmm", "property": "a calculation that gave no result", "of": {"calculation": "small strains"}, "method": {"name": "small strains, for the crystal as relaxed in r²SCAN", "program": "The DFT code for the ground state"}, "notes": ["The remaining notes are on the crystal's structure and ground state.", "r²SCAN can give a metal moments that are too large, or that the real one lacks, and can choose the wrong order."], "caution": "The crystal's structure or ground state is in some doubt; see the notes after the results.", "structure": {"cell": {"a": 3.875, "b": 11.663, "c": 3.906}, "sites": [["Ni", "2a", 0, 0, 0], ["Pt", "2c", 0.5, 0, 0.5], ["Pt", "4i", 0, 0.3403, 0], ["Pt", "4j", 0, 0.1653, 0.5]], "relaxed_in": "r²SCAN", "starting_structure": "a calculated one from the Alexandria database"}, "ground_state": {"method": "r²SCAN", "program": "dft", "energy_above_hull_meV_per_atom": 0, "magnetic_order": "ferromagnetic", "kind_of_order_is_decided_in_this_method": false}, "notes_on_the_results": {"notes": ["A strained cell's electrons did not reach self-consistency.", "The remaining notes are on the crystal's structure and ground state.", "A distortion to a lower symmetry strains the crystal by up to 0.3% and shifts atoms by up to 0.02 Å, which is averaged out in the structure that is given.", "Spin–orbit coupling takes the ground state's density of states at the Fermi level from 1.03 to 1.34 per eV per atom. So large a change may come from a sharp peak, and is then unreliable."]}, "run_times": {"this_calculation": ["r²SCAN relaxation in a fixed cell for the elastic constants, 6 runs (12 atoms, 648 k-points, spin-polarised): from 5.0 min (3 steps) to 32 min (5 steps) on 16 vCPUs (AMD EPYC), summing to 68 min.", "r²SCAN relaxation in a fixed cell for the elastic constants, with its SCF unconverged, 7 runs (12 atoms, 648 k-points, spin-polarised): 7.4 to 17 min each on 16 vCPUs (AMD EPYC), summing to 86 min.", "Together these used 41 vCPU-hours."]}}